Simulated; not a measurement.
{"formula": "LaIr2P2", "space_group": "P4/nmm", "property": "relaxed structure and formation energy", "method": {"name": "r²SCAN", "program": "our DFT code", "known_error": "On compounds other than oxides and halides in our tests, it missed measured formation enthalpies by 0.06 eV per atom and volumes by 1.6% on average. Its competing phases and elements may have used one too. Put on one zero, their energies agreed within 0.13 meV per atom in nine of ten, but about one magnetic run in fifty ended in another state."}, "notes": ["A learned potential took the relaxation's first steps, and DFT finished it. No distortion of lower symmetry was looked for, except any that an order of spins or orbitals brings, so the crystal may be unstable against one.", "The values with spin–orbit coupling rest on a further run, with no atom moved. All the others leave it out. In our tests on six compounds, our DFT code and VASP differed by 0.01 eV per atom on average in the coupling's effect on the formation energy.", "The hull is built from a list of measured and predicted phases of these elements, in the same method. Most of those were relaxed by a learned potential and then loosely by DFT, which in a few left the potential's cell as it was.", "In our tests the cohesive energies of 22 transition metals missed by 0.4 eV per atom on average, and a compound carries its elements' errors in proportion.", "The states at the Fermi level are averaged over about 0.1 eV.", "A label such as Ir1 counts that element's sites, in the structure's order.", "The formation energy is relative to double hcp La, fcc Ir and black P (measured enthalpies usually start from red P or else from white P, which lies higher)."], "values": {"formation_energy_eV_per_atom": -1.134, "energy_above_hull_meV_per_atom": 19, "cohesive_energy_eV_per_atom": 6.12, "band_gap_eV": 0.0, "states_at_fermi_level_per_eV_per_atom": 0.37, "unenhanced_sommerfeld_coefficient_mJ_per_K2_per_mol_of_atoms": 0.87, "density_g_per_cm3": 11.43, "volume_Å3_per_atom": 17.01, "magnetic_order": "none", "formation_energy_with_spin_orbit_eV_per_atom": -1.121, "band_gap_with_spin_orbit_eV": 0.0, "states_at_fermi_level_with_spin_orbit_per_eV_per_atom": 0.41, "dimensions_of_bonding": 3, "is_polar": false, "nearest_neighbours_Å": {"Ir–P": 2.36, "La–P": 3.14}, "neighbours": {"La": "8 P (4 at 3.14 and 4 at 3.18 Å) and 9 Ir (4 at 3.23, 4 at 3.26 and 1 at 3.41 Å) [1 more P at 3.83 Å]", "Ir1": "4 P at 2.49 Å, 4 Ir at 2.97 Å and 4 La at 3.26 Å [IrP₄ tetrahedron, angles 107 to 115°]", "Ir2": "5 P (4 at 2.36 and 1 at 2.42 Å) and 5 La (4 at 3.23 and 1 at 3.41 Å) [distorted IrP₅ square pyramid]", "P1": "4 Ir at 2.36 Å and 4 La at 3.14 Å", "P2": "5 Ir (1 at 2.42 and 4 at 2.49 Å) and 4 La at 3.18 Å"}, "lowest_mixture_of_other_formulas": [{"formula": "La4Ir8P7", "space_group": "P2_1/m", "share_of_atoms": 0.877, "formation_energy_eV_per_atom": -1.154, "structure_is_by_analogy": true}, {"formula": "IrP2", "space_group": "P2_1/c", "share_of_atoms": 0.092, "formation_energy_eV_per_atom": -0.829, "structure_is_from": "the Materials Project"}, {"formula": "LaP", "space_group": "Fm-3m", "share_of_atoms": 0.031, "formation_energy_eV_per_atom": -1.823, "structure_is_from": "the Materials Project"}], "energy_above_that_mixture_meV_per_atom": 10}, "structure": {"origin_choice": 2, "cell": {"a": 4.195, "c": 9.667}, "sites": [["La", "2c", 0.25, 0.25, 0.2579], ["Ir", "2a", 0.75, 0.25, 0], ["Ir", "2c", 0.25, 0.25, 0.6109], ["P", "2b", 0.75, 0.25, 0.5], ["P", "2c", 0.25, 0.25, 0.8614]], "relaxed_in": "r²SCAN", "before_relaxation": {"source": "a calculated one from the Open Quantum Materials Database", "space_group": "P4/nmm", "origin_choice": 2, "cell": {"a": 4.207, "c": 9.696}, "sites": [["La", "2c", 0.25, 0.25, 0.2582], ["Ir", "2a", 0.75, 0.25, 0], ["Ir", "2c", 0.25, 0.25, 0.6119], ["P", "2b", 0.75, 0.25, 0.5], ["P", "2c", 0.25, 0.25, 0.8609]]}}, "notes_on_the_results": {"notes": ["Through its 8 P, La shares faces with 4 La and 5 Ir, edges with 4 La and 4 Ir, and corners with 4 La and 12 Ir. Through its 4 P, Ir1 shares edges with 4 La and 4 Ir, and corners with 8 La and 8 Ir (Ir–P–Ir 115 to 123°). Through its 5 P, Ir2 shares faces with 5 La, edges with 4 Ir, and corners with 4 La and 8 Ir (Ir–P–Ir 123 to 126°).", "The crystal lies 19 meV per atom above another structure of this formula, one from our own calculations in space group C2. That structure has a formation energy of −1.153 eV per atom and 18.7 Å³ per atom, and is listed with 15 atoms in its primitive cell. On its own mesh of k-points, that structure's gap is zero in r²SCAN.", "The relaxed crystal is itself among the listed phases, one built by analogy with a form of CeIr₂P₂.", "No lower state came from starting with parallel or opposed spins."]}, "run_times": {"relaxation_and_ground_state": ["The learned potential PET-MAD, first guess at the structure, which DFT may not use (10 atoms): 11 s on 4 vCPUs (Intel Xeon).", "Our DFT code, r²SCAN single point, 10 runs: from 7 s (10 atoms, 200 k-points, light settings) to 30 s (20 atoms, 98 k-points, spin-polarised, light settings) on 4 vCPUs (AMD EPYC), summing to 2.5 min.", "Our DFT code, r²SCAN single point, 2 runs (20 atoms, spin-polarised, light settings): 15 s (100 k-points) and 19 s (108 k-points) on 16 vCPUs (AMD EPYC).", "Our DFT code, r²SCAN relaxation (10 atoms, 256 k-points, 7 steps): 10 s on 16 vCPUs (AMD EPYC).", "Our DFT code, r²SCAN single point with band energies (10 atoms, 256 k-points, bands at 144 k-points): 8 s on 16 vCPUs (AMD EPYC).", "Our DFT code, r²SCAN single point with density of states (10 atoms, 147 k-points, 1,176-point k-mesh for the density of states): 18 s on 4 vCPUs (AMD EPYC).", "Our DFT code, r²SCAN+SOC single point with density of states (10 atoms, 147 k-points, 1,176-point k-mesh for the density of states): 26 s on 16 vCPUs (AMD EPYC).", "Together these used 33 vCPU-minutes."]}}